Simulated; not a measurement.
{"formula": "Rb3AsBr6", "space_group": "P2_1/c", "property": "effective masses", "method": {"name": "r²SCAN+rVV10 without spin–orbit coupling or phonons, as the bare bands' conductivity masses, averaged over each edge's carriers at 300 K", "program": "The DFT code and BoltzTraP2 26.3.1", "known_error": "We have no test on bands as narrow as its holes', whose masses depend strongly on the functional, and whose real carriers often hop as small polarons, while in our tests the electrons' masses of 12 semiconductors were 8% off HSE06's."}, "notes": ["A carrier's mass is the harmonic mean over directions.", "The distance to the next band is the least at one k-point, among the states within 0.1 eV of the edge.", "Spin–orbit coupling splits a degenerate valence top, and can make the holes' density-of-states mass lighter.", "Coordinates of k are in the reciprocal axes of the conventional cell.", "The remaining notes are on the crystal's structure and ground state.", "The gap of a halide in r²SCAN+rVV10 is typically 25 to 35% too narrow, by our tests."], "caution": "The crystal's structure or ground state is in some doubt; see the notes after the results.", "values": {"electron_mass_mₑ": 1.9, "electron_masses_by_direction_mₑ": {"along b": 1.1, "along a": 1.9, "normal to the ab plane": 4.5}, "electron_density_of_states_mass_mₑ": 2.3, "effective_density_of_conduction_states_at_300_K_per_cm3": 9e+19, "conduction_bottom_at": "zone-boundary point k = (0.5, 0, −1)", "distance_to_the_next_conduction_band_eV": 0.0, "hole_mass_mₑ": 4.1, "hole_masses_by_direction_mₑ": {"at 7° from the normal to the ab plane": 3.7, "at 7° from a": 4.4, "along b": 4.4}, "hole_density_of_states_mass_mₑ": 4.7, "effective_density_of_valence_states_at_300_K_per_cm3": 2.6e+20, "valence_top_at": "zone-boundary point k = (0, 0.5, 0.5)", "distance_to_the_next_valence_band_eV": 0.0}, "structure": {"cell": {"a": 7.607, "b": 8.425, "c": 13.651, "beta": 124.4}, "sites": [["Rb", "2a", 0, 0, 0], ["Rb", "4e", 0.2916, 0.0902, 0.7544], ["As", "2d", 0.5, 0, 0.5], ["Br", "4e", 0.165, 0.0336, 0.2784], ["Br", "4e", 0.2572, 0.6589, 0.0499], ["Br", "4e", 0.4083, 0.2245, 0.0584]], "relaxed_in": "r²SCAN+rVV10", "starting_structure": "a calculated one from the Alexandria database"}, "ground_state": {"method": "r²SCAN+rVV10", "program": "dft", "energy_above_hull_meV_per_atom": 43, "magnetic_order": "none"}, "notes_on_the_results": {"notes": ["Two bands meet at the valence top, to within 5 meV.", "The remaining notes are on the crystal's structure and ground state.", "Learned potentials relaxed some other structures of this formula and put them higher, and DFT didn't calculate them, so one may still be lower."]}, "run_times": {"this_property": ["r²SCAN+rVV10 single point with band energies, 6 runs (20 atoms, 18 k-points): from 7 s (bands at 9 k-points) to 97 s (bands at 261 k-points) on 16 vCPUs, summing to 4.2 min.", "BoltzTraP2, band interpolation and Boltzmann transport (20 atoms, 10 bands, 442 irreducible k-points): 17 s on 4 vCPUs (Intel Xeon).", "Together these used 68 vCPU-minutes."]}}